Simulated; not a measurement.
{"formula": "Cs2TcCl2F4", "space_group": "C2/m", "property": "altermagnetism and spin splitting", "method": {"name": "r²SCAN+rVV10", "program": "dft", "known_error": "Its classing of a given order agreed with a second analysis for all 137 antiferromagnets in our tests, so it is as sure as the calculated order and structure."}, "notes": ["The remaining notes are on the crystal's structure and ground state.", "Without a U, the gap in r²SCAN+rVV10 of a compound with moments on an open d shell can be several times too narrow.", "r²SCAN+rVV10 can choose the wrong magnetic order, or give one to a crystal that really has none."], "values": {"is_altermagnet": false, "largest_spin_moment_within_a_sphere_μB": 1.69}, "structure": {"cell": {"a": 10.822, "b": 6.778, "c": 5.522, "beta": 86.47}, "sites": [["Cs", "4i", 0.3517, 0, 0.7518], ["Tc", "2a", 0, 0, 0], ["Cl", "4i", 0.1532, 0, 0.2846], ["F", "8j", 0.0894, 0.2099, 0.8235]], "relaxed_in": "r²SCAN+rVV10", "starting_structure": "a calculated one from the Alexandria database"}, "ground_state": {"method": "r²SCAN+rVV10", "program": "dft", "energy_above_hull_meV_per_atom": 53, "magnetic_order": "antiferromagnetic"}, "notes_on_the_results": {"notes": ["In the calculated order, spins are opposed in all of the Tc–Tc pairs at 5.52 Å and in all at 6.38 Å. The real crystal's pattern can be another.", "It isn't an altermagnet, since a translation takes one spin's atoms to the other's, which makes the two spins' bands the same at every k-point. None of the orders that were searched is one."]}}